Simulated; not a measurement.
{"subject": "Diffusion of one V adatom on Rh(100)", "series": ["Adatoms on Rh(100), in which the adatom changes", "V adatoms on metals' fcc (100) faces, in which the substrate's metal changes"], "substrate": "The cell has Rh₈₀ and one adatom, in 10.71 × 10.71 Å at 90°, and is 23.1 Å high. It was cut from the fcc crystal (a = 3.788 Å in r²SCAN+rVV10), with close-packed rows along x, and its lowest 32 atoms are held. The clean slab was relaxed in each semilocal method, also from one random shake, which found nothing lower by over 0.02 eV. No other reconstruction was tried, whatever the real face does.", "method": {"r²SCAN+rVV10": "Plane-wave PAW in the DFT code, with a cutoff of 450 eV (the middle of a smooth one), 3 × 3 k-points centred on Γ, Gaussian smearing of 0.15 eV extrapolated to zero, and a dipole correction. Spin is collinear, with a free moment. Each site and saddle is converged to 0.03 eV/Å on DFT's own forces, and each saddle's DFT curvature along its path is negative or nearly zero, unless a doubt says otherwise. Forces had an SCF tolerance of 1e-6 eV an atom, which is looser than the default. Each energy had the default, and the program's search for lower electronic states.", "PBEsol": "Converged in the same way at its own lattice constant (-0.2%), with a cutoff of 420 eV. Its points began at r²SCAN+rVV10's, and it had no search of its own for other sites or paths.", "RPBE": "Converged in the same way at its own lattice constant (+1.7%), with a cutoff of 420 eV. Its points began at r²SCAN+rVV10's, and it had no search of its own for other sites or paths.", "search": "The learned potential PET-OMat-S v1.0.0, corrected to this case's 16 r²SCAN+rVV10 points, proposed the structures. From 5 unlike places it found 1 site and traced 1 path between sites, and 2 exchanges with one surface atom, of which DFT followed the lowest if it came within about 0.6 eV of the hops. Every energy here is DFT's, but which sites a saddle joins, and the stability of each point in other directions, rest on that corrected potential.", "left_out": "The energies have no zero-point or thermal part, and no spin–orbit coupling. The cell is neutral, and the surface has no defects but those named."}, "known_errors": ["Against 87 measured barriers on flat faces, mostly of metals, r²SCAN+rVV10's median error is 26% (0.08 eV), more often too high than too low, which misses our mark of 20%. Between cases that share an adatom or a substrate and differ by over 0.1 eV, it has the right order in 169 of 186 pairs, with a mean error of 47% of the mean difference. The measurements have errors too, and those of different laboratories sometimes differ severalfold. On the 67 that all three have, the median errors are 25% in r²SCAN+rVV10, 26% in PBEsol and 19% in RPBE.", "Against 26 measured adsorption energies of metal atoms, nearly all on metals, r²SCAN+rVV10's median error is 26% (0.53 eV; always guessing the measured median gives 15%), and it binds too strongly in 21. That misses our mark of 10%.", "A harder search from other starts, begun on another potential, was made for 24 random cases of this sort. It changed none of 31 barriers by over 0.03 eV, and 2 more had a value in only one of the searches. Rearranged structures are only met by chance, and it met one over 0.1 eV below the usual search's lowest in 1 of those cases. In one its lowest site was 1.6 eV (20%) higher.", "In 15 random cases on flat metals, two more layers with a finer k-mesh and more vacuum changed barriers by a mean of 0.01 eV (2% of their mean size) and at most 0.03 eV, and adsorption energies by a mean of 0.04 eV (1% or less of their mean size) and at most 0.14 eV. In 1 case the larger cell gave no barrier. In one more the two cells' lowest sites were unlike structures, 2.8 eV apart.", "In 11 random cases on flat metals, a wider cell changed barriers by a mean of 0.01 eV (3% of their mean size) and at most 0.07 eV, and adsorption energies by a mean of 0.04 eV (1% of their mean size) and at most 0.11 eV. In one more the two cells' lowest sites were unlike structures, 1.1 eV apart."], "meanings": "An adsorption energy is from the clean slab and the free atom, and is negative where the atom binds. A barrier for hopping is the highest saddle on the lowest route that was found from the adatom's lowest site to a copy of it, less that site's energy. A structure counts as rearranged, and not as a site, if an atom of the slab has left its place, or if the adatom lies over 2 Å below where it would touch the slab from above (by covalent radii). In an exchange the adatom takes a surface atom's place, and that atom becomes the adatom. Its barrier also counts from the lowest site.", "doubts": ["Some of these results are doubtful; see the notes after them."], "energies_eV": {"barrier for hopping, in the easiest direction": {"r²SCAN+rVV10": 0.892, "PBEsol": 0.897, "RPBE": 0.843}, "barrier for exchange with a surface atom": {"r²SCAN+rVV10": 0.87, "PBEsol": 0.976, "RPBE": 0.747}, "adsorption energy": {"r²SCAN+rVV10": -5.569, "PBEsol": -6.479, "RPBE": -5.307}}, "agreement_between_methods": ["The barrier for hopping spans 0.054 eV among these 3 methods, or 6% of their mean size.", "The adsorption energy spans 1.172 eV among these 3 methods, or 20% of their mean size.", "Of the easiest hop and exchange, the easiest hop is lower in PBEsol, while exchange is lower in r²SCAN+rVV10 and RPBE.", "They agree on the sign of each energy that more than one of them gives."], "rates_per_second": {"about": "At 25, 100, 250 and 400 °C, for crossing one copy of that saddle from the site that its barrier counts from, by transition-state theory with no tunnelling or recrossing. Every method takes r²SCAN+rVV10's prefactors, which treat the adatom alone, on a held slab, as a quantum harmonic oscillator. The prefactors haven't been checked against measurements, and an error of 0.1 eV in a barrier changes a rate 49-fold at 25 °C and 5.6-fold at 400 °C.", "hopping, in the easiest direction": {"prefactor": "4.8e12, 4.8e12, 4.7e12, 4.7e12 (from vibrations of 4.7, 4.7 and 7.4 THz at the site, and 5.7 and 6.2 THz across the saddle)", "r²SCAN+rVV10": "4.0e-3, 4.3e0, 1.2e4, 9.9e5", "PBEsol": "3.3e-3, 3.7e0, 1.1e4, 9.1e5", "RPBE": "2.7e-2, 2.0e1, 3.6e4, 2.3e6", "fastest_over_slowest": "8.2, 5.4, 3.3, 2.5"}, "exchange with a surface atom": {"prefactor": "4.8e12, 4.8e12, 4.7e12, 4.7e12 (assumed to be that for hopping in the easiest direction, so these rates may be tenfold off or more)", "r²SCAN+rVV10": "9.5e-3, 8.5e0, 2.0e4, 1.4e6", "PBEsol": "1.5e-4, 3.1e-1, 1.9e3, 2.3e5", "RPBE": "1.1e0, 3.9e2, 3.0e5, 1.2e7", "fastest_over_slowest": "7.4e3, 1.2e3, 1.6e2, 52"}}, "routes_in_r²SCAN+rVV10": {"barrier for hopping, in the easiest direction": "Routes of this height span the whole plane. On the corrected potential one of them has 1 move, of 2.7 Å, and advances by (2.7, 0.0) Å.", "barrier for exchange with a surface atom": "On the corrected potential the Rh atom that is pushed out ends 3.3 Å from where the adatom was."}, "sites_and_saddles_in_r²SCAN+rVV10": {"lowest site": {"place": "a fourfold hollow", "nearest_neighbours_A": "4 Rh at 2.30", "height_over_the_clean_slab's_outermost_atom_A": 1.35, "most_displaced_atom_of_the_slab": "Rh, by 0.12 Å", "adatom's_Bader_charge_e": 1.06, "adatom's_Hirshfeld_moment_muB": 0.0, "change_in_the_work_function_eV": -0.53, "atoms_around_the_adatom_A": "V 0.00 0.00 0.00; Rh 1.37 1.37 -1.24; Rh 1.37 -1.37 -1.24; Rh -1.37 1.37 -1.24; Rh -1.37 -1.37 -1.24; Rh 0.00 0.00 -3.15; Rh 2.68 0.00 -3.16; Rh 0.00 2.69 -3.16; Rh 0.00 -2.69 -3.16; Rh -2.69 0.00 -3.16"}, "saddle of the hop": {"energy_over_the_lowest_site_eV": 0.892, "place": "a bridge", "nearest_neighbours_A": "2 Rh at 2.13", "height_over_the_clean_slab's_outermost_atom_A": 1.6, "most_displaced_atom_of_the_slab": "Rh, by 0.14 Å", "adatom's_Bader_charge_e": 0.94, "adatom's_Hirshfeld_moment_muB": 1.55, "cell's_moment_muB": 0.16, "change_in_the_work_function_eV": -0.57, "adatom's_rough_share_of_the_motion_along_the_path": 0.96, "atoms_around_the_adatom_A": "V 0.00 0.00 0.00; Rh -1.46 0.00 -1.55; Rh 1.47 0.00 -1.55; Rh -1.34 -2.67 -1.57; Rh -1.34 2.67 -1.57; Rh 1.34 2.67 -1.57; Rh 1.34 -2.67 -1.57; Rh 0.00 -1.34 -3.39; Rh 0.00 1.34 -3.39"}, "saddle of the exchange": {"energy_over_the_lowest_site_eV": 0.87, "nearest_neighbours_A": "1 Rh at 2.16, 2 Rh at 2.22, 1 Rh at 2.44, 1 Rh at 2.51", "height_over_the_clean_slab's_outermost_atom_A": 0.57, "most_displaced_atom_of_the_slab": "Rh, by 1.12 Å, with its neighbours 1 V at 2.16, 2 Rh at 2.47 Å", "adatom's_Bader_charge_e": 1.08, "adatom's_Hirshfeld_moment_muB": 0.0, "change_in_the_work_function_eV": -0.06, "adatom's_rough_share_of_the_motion_along_the_path": 0.45, "atoms_around_the_adatom_A": "V 0.00 0.00 0.00; Rh -1.51 -1.52 0.23; Rh -1.12 1.87 -0.42; Rh 1.86 -1.12 -0.43; Rh 0.35 0.35 -2.39; Rh 1.74 1.74 -0.51; Rh -2.30 0.38 -2.33; Rh 0.38 -2.30 -2.33; Rh 0.37 3.03 -2.38; Rh 3.04 0.37 -2.38; Rh -3.77 -0.93 -0.57; Rh -0.93 -3.77 -0.57; Rh -2.28 -2.28 -2.32; Rh -3.70 1.73 -0.58; Rh 1.73 -3.70 -0.58"}, "end of the exchange": {"nearest_neighbours_A": "1 Rh at 2.18, 2 Rh at 2.57, 3 Rh at 2.58, 1 Rh at 2.59", "height_over_the_clean_slab's_outermost_atom_A": -0.03, "most_displaced_atom_of_the_slab": "Rh, by 2.12 Å, with its neighbours 1 V at 2.18 Å", "place": "in the place of the atom that it pushed out", "adatom's_Bader_charge_e": 1.25, "adatom's_Hirshfeld_moment_muB": 0.0, "change_in_the_work_function_eV": -0.3, "atoms_around_the_adatom_A": "V 0.00 0.00 0.00; Rh -1.03 1.02 1.62; Rh 1.29 1.36 -1.76; Rh -1.36 -1.29 -1.76; Rh 1.31 -1.31 -1.80; Rh 2.58 0.03 0.04; Rh -0.03 -2.58 0.04; Rh -1.35 1.35 -1.75; Rh -0.03 2.77 0.05; Rh -2.77 0.03 0.05; Rh -0.04 0.04 -3.69; Rh 2.64 -2.64 0.03; Rh 2.64 2.72 0.03; Rh -2.72 -2.64 0.03; Rh -2.70 2.70 0.07"}}, "clean_surface": {"work_function_eV": {"r²SCAN+rVV10": 5.21, "PBEsol": 5.24, "RPBE": 4.9}, "top_layer's_d_band_centre_from_the_Fermi_level_eV": {"r²SCAN+rVV10": {"Rh": -1.83}}}, "free_atom": {"moment_muB": {"r²SCAN+rVV10": 5.0, "PBEsol": 5.0, "RPBE": 5.0}, "has_fractional_occupations_in": ["PBEsol"], "note": "Each is that method's lowest state, while the real atom has 3 unpaired electrons (by ASE's table)."}, "notes_on_the_results": {"doubts": ["For the saddle of the hop, the program warned in r²SCAN+rVV10 of cancelled moments.", "For the clean slab, the program warned in r²SCAN+rVV10 that it couldn't rule out a lower magnetic state.", "For the lowest site, saddle of the hop, saddle of the exchange and end of the exchange, the program warned in r²SCAN+rVV10 that it couldn't confirm the electronic state as the lowest."]}, "run_times": ["r²SCAN+rVV10 relaxation of a bulk metal in the DFT code (1 atoms): 9 s on 8 vCPUs (AMD EPYC).", "r²SCAN+rVV10 relaxation of a clean slab (80 atoms): 1,579 s on 16 vCPUs (AMD EPYC).", "search for sites and paths on the learned potential PET-OMat-S v1.0.0 (81 atoms): 132 s on 8 vCPUs (AMD EPYC).", "r²SCAN+rVV10 single points that steer the search in the DFT code, 3 runs (81 atoms): 15 to 32 s each on one H100.", "search for sites and paths on the learned potential PET-OMat-S v1.0.0, corrected to the DFT points so far, 2 runs (81 atoms): 134 to 143 s each on 8 vCPUs (AMD EPYC, Intel Xeon).", "r²SCAN+rVV10 points that settle a minimum, and its search for lower states, in the DFT code, 2 runs (81 atoms): 134 to 144 s each on one H100.", "r²SCAN+rVV10 points that settle a saddle, and its search for lower states, in the DFT code, 2 runs (81 atoms): 134 to 175 s each on one H100.", "r²SCAN+rVV10 single point of a clean slab, with the search for lower states, in the DFT code (80 atoms): 1,683 s on 16 vCPUs (AMD EPYC).", "r²SCAN+rVV10 states of a free atom in the DFT code (1 atoms): 68 s on 8 vCPUs (AMD EPYC).", "r²SCAN+rVV10 single points for the adatom's vibrations in the DFT code, 2 runs (81 atoms): 26 to 59 s each on one H100.", "PBEsol relaxation of a bulk metal in the DFT code (1 atoms): 8 s on 8 vCPUs (AMD EPYC).", "PBEsol relaxation of a clean slab, 2 runs (80 atoms): 23 to 301 s each on 16 vCPUs (AMD EPYC).", "PBEsol single point of a clean slab, with the search for lower states, in the DFT code (80 atoms): 259 s on 16 vCPUs (AMD EPYC).", "PBEsol states of a free atom in the DFT code (1 atoms): 22 s on 8 vCPUs (AMD EPYC).", "PBEsol points that settle a minimum, and its search for lower states, in the DFT code (81 atoms): 32 s on one H100.", "PBEsol points that settle a saddle, and its search for lower states, in the DFT code, 2 runs (81 atoms): 58 to 75 s each on one H100.", "RPBE relaxation of a bulk metal in the DFT code (1 atoms): 8 s on 8 vCPUs (AMD EPYC).", "RPBE relaxation of a clean slab, 2 runs (80 atoms): 21 to 274 s each on 16 vCPUs (AMD EPYC).", "RPBE single point of a clean slab, with the search for lower states, in the DFT code (80 atoms): 300 s on 16 vCPUs (AMD EPYC).", "RPBE states of a free atom in the DFT code (1 atoms): 31 s on 8 vCPUs (AMD EPYC).", "RPBE points that settle a minimum, and its search for lower states, in the DFT code (81 atoms): 35 s on one H100.", "RPBE points that settle a saddle, and its search for lower states, in the DFT code, 2 runs (81 atoms): 52 to 61 s each on one H100."]}